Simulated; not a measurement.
{"series": "AlN with 8 X on cation sites and 8 Hf on cation sites, in a cell of 48 formula units, as a film at -1% strain", "what_changes": "the element X", "about": "These values are gathered from the members' own records, and the series may have further members that aren't given here. A pair of members is compared in the methods that have both. The methods disagree on it if two put it in opposite orders, each by more than any stated margin, and it's otherwise too close to tell if one is within that margin. Signs are counted likewise. A percentage is null where the mean size is within the margin. Agreement between methods doesn't show that they're right.", "quantities": [{"quantity": "the wurtzite phase's gap, in eV", "methods_and_checks": ["DFT, from structures that the learned potential PET-MAD proposed. Each semilocal functional has its own relaxations, and any other method is a single point on those of r²SCAN+rVV10. A film is a bulk cell, strained from its own composition's stress-free wurtzite phase. The gap counts a defect's level. The nearest checks against measurements follow. The HSE06 gap, against AlScN, AlBN, AlYN and ZnMgO films: 12% off on 13 values (mark 10%); the changes are 39% off; 7 of 8 go the right way. This missed our marks."], "members": [{"member": "Mg", "r²SCAN+rVV10": 2.69, "r²SCAN": 2.71, "PBEsol": 2.27, "LDA": 2.26, "HSE06": 3.45}, {"member": "Ca", "r²SCAN+rVV10": 2.17, "r²SCAN": 2.2, "PBEsol": 1.81, "LDA": 1.76, "HSE06": 2.95}, {"member": "Zn", "r²SCAN+rVV10": 2.31, "r²SCAN": 2.34, "PBEsol": 1.94, "LDA": 1.9, "HSE06": 3.1}], "agreement": {"margin": 0.03, "all methods": {"on_each_member's_sign": {"agree": 3, "disagree": 0}, "on_each_pair's_order": {"agree": 3, "disagree": 0}}, "r²SCAN against r²SCAN+rVV10": {"on_each_member's_sign": {"agree": 3, "disagree": 0}, "on_each_pair's_order": {"agree": 3, "disagree": 0}, "mean_difference": 0.0267, "mean_absolute_difference_as_percent_of_the_mean_size": 1.1, "mean_absolute_difference_in_changes_between_members_as_percent_of_their_mean_size": 1.9}, "PBEsol against r²SCAN+rVV10": {"on_each_member's_sign": {"agree": 3, "disagree": 0}, "on_each_pair's_order": {"agree": 3, "disagree": 0}, "mean_difference": -0.383, "mean_absolute_difference_as_percent_of_the_mean_size": 16.0, "mean_absolute_difference_in_changes_between_members_as_percent_of_their_mean_size": 11.5}, "LDA against r²SCAN+rVV10": {"on_each_member's_sign": {"agree": 3, "disagree": 0}, "on_each_pair's_order": {"agree": 3, "disagree": 0}, "mean_difference": -0.417, "mean_absolute_difference_as_percent_of_the_mean_size": 17.4, "mean_absolute_difference_in_changes_between_members_as_percent_of_their_mean_size": 3.8}, "HSE06 against r²SCAN+rVV10": {"on_each_member's_sign": {"agree": 3, "disagree": 0}, "on_each_pair's_order": {"agree": 3, "disagree": 0}, "mean_difference": 0.777, "mean_absolute_difference_as_percent_of_the_mean_size": 32.5, "mean_absolute_difference_in_changes_between_members_as_percent_of_their_mean_size": 5.8}}}, {"quantity": "the barrier to uniform reversal by the layered hexagonal structure, in meV per formula unit", "methods_and_checks": ["DFT, from structures that the learned potential PET-MAD proposed. Each semilocal functional has its own relaxations, and any other method is a single point on those of r²SCAN+rVV10. A film is a bulk cell, strained from its own composition's stress-free wurtzite phase. A barrier is its top over the starting state, so it leaves out the larger climb from any lower structure on the way. Barriers have no measured values. The nearest checks against measurements follow, for r²SCAN+rVV10. The steepest slope of a uniform reversal's energy against its polarisation, in stress-free cells, against alloy films' coercive fields: 4.0 times as large on 9 values (mark 50%). This missed our marks. In clamped AlScN it's 6 times. Films switch by nuclei and moving walls. That slope's relative changes, against those of coercive fields: the changes are 39% off; 12 of 14 go the right way. This met our marks."], "members": [{"member": "Mg", "r²SCAN+rVV10": 324.4, "r²SCAN": 331.8, "PBEsol": 290.7, "LDA": 291.7, "HSE06": 325.9}, {"member": "Ca", "r²SCAN+rVV10": 377.4, "r²SCAN": 383.8, "PBEsol": 331.4, "LDA": 331.0, "HSE06": 380.2}, {"member": "Zn", "r²SCAN+rVV10": 383.6, "r²SCAN": 387.0, "PBEsol": 349.6, "LDA": 358.5, "HSE06": 387.5}], "agreement": {"margin": 2.0, "all methods": {"on_each_member's_sign": {"agree": 3, "disagree": 0}, "on_each_pair's_order": {"agree": 3, "disagree": 0}}, "r²SCAN against r²SCAN+rVV10": {"on_each_member's_sign": {"agree": 3, "disagree": 0}, "on_each_pair's_order": {"agree": 3, "disagree": 0}, "mean_difference": 5.73, "mean_absolute_difference_as_percent_of_the_mean_size": 1.6, "mean_absolute_difference_in_changes_between_members_as_percent_of_their_mean_size": 6.8}, "PBEsol against r²SCAN+rVV10": {"on_each_member's_sign": {"agree": 3, "disagree": 0}, "on_each_pair's_order": {"agree": 3, "disagree": 0}, "mean_difference": -37.9, "mean_absolute_difference_as_percent_of_the_mean_size": 10.5, "mean_absolute_difference_in_changes_between_members_as_percent_of_their_mean_size": 20.8}, "LDA against r²SCAN+rVV10": {"on_each_member's_sign": {"agree": 3, "disagree": 0}, "on_each_pair's_order": {"agree": 3, "disagree": 0}, "mean_difference": -34.7, "mean_absolute_difference_as_percent_of_the_mean_size": 9.6, "mean_absolute_difference_in_changes_between_members_as_percent_of_their_mean_size": 36.0}, "HSE06 against r²SCAN+rVV10": {"on_each_member's_sign": {"agree": 3, "disagree": 0}, "on_each_pair's_order": {"agree": 3, "disagree": 0}, "mean_difference": 2.73, "mean_absolute_difference_as_percent_of_the_mean_size": 0.8, "mean_absolute_difference_in_changes_between_members_as_percent_of_their_mean_size": 4.1}}}, {"quantity": "the barrier on the lowest free path found, in meV per formula unit", "methods_and_checks": ["DFT, from structures that the learned potential PET-MAD proposed. Each semilocal functional has its own relaxations, and any other method is a single point on those of r²SCAN+rVV10. A film is a bulk cell, strained from its own composition's stress-free wurtzite phase. A barrier is its top over the starting state, so it leaves out the larger climb from any lower structure on the way. On a free path the rows of atoms needn't reverse in step, so its barrier depends on the cell's size. The main method is r²SCAN+rVV10. The other methods have only the saddle that is highest in the main one. Barriers have no measured values. The nearest checks against measurements follow, for r²SCAN+rVV10. The steepest slope of a uniform reversal's energy against its polarisation, in stress-free cells, against alloy films' coercive fields: 4.0 times as large on 9 values (mark 50%). This missed our marks. In clamped AlScN it's 6 times. Films switch by nuclei and moving walls. That slope's relative changes, against those of coercive fields: the changes are 39% off; 12 of 14 go the right way. This met our marks."], "members": [{"member": "Mg", "r²SCAN+rVV10": 71.1, "r²SCAN": 66.8, "PBEsol": 68.5, "LDA": 72.3, "HSE06": 66.5}, {"member": "Ca", "r²SCAN+rVV10": 42.3, "r²SCAN": 40.0, "PBEsol": 42.6, "LDA": 44.1, "HSE06": 37.6}, {"member": "Zn", "r²SCAN+rVV10": 79.1, "r²SCAN": 75.4, "PBEsol": 77.0, "LDA": 80.1, "HSE06": 73.9}], "agreement": {"margin": 2.0, "all methods": {"on_each_member's_sign": {"agree": 3, "disagree": 0}, "on_each_pair's_order": {"agree": 3, "disagree": 0}}, "r²SCAN against r²SCAN+rVV10": {"on_each_member's_sign": {"agree": 3, "disagree": 0}, "on_each_pair's_order": {"agree": 3, "disagree": 0}, "mean_difference": -3.43, "mean_absolute_difference_as_percent_of_the_mean_size": 5.4, "mean_absolute_difference_in_changes_between_members_as_percent_of_their_mean_size": 5.4}, "PBEsol against r²SCAN+rVV10": {"on_each_member's_sign": {"agree": 3, "disagree": 0}, "on_each_pair's_order": {"agree": 3, "disagree": 0}, "mean_difference": -1.47, "mean_absolute_difference_as_percent_of_the_mean_size": 2.6, "mean_absolute_difference_in_changes_between_members_as_percent_of_their_mean_size": 7.9}, "LDA against r²SCAN+rVV10": {"on_each_member's_sign": {"agree": 3, "disagree": 0}, "on_each_pair's_order": {"agree": 3, "disagree": 0}, "mean_difference": 1.33, "mean_absolute_difference_as_percent_of_the_mean_size": 2.1, "mean_absolute_difference_in_changes_between_members_as_percent_of_their_mean_size": 2.2}, "HSE06 against r²SCAN+rVV10": {"on_each_member's_sign": {"agree": 3, "disagree": 0}, "on_each_pair's_order": {"agree": 3, "disagree": 0}, "mean_difference": -4.83, "mean_absolute_difference_as_percent_of_the_mean_size": 7.5, "mean_absolute_difference_in_changes_between_members_as_percent_of_their_mean_size": 1.6}}}, {"quantity": "the polarisation that reverses by the layered hexagonal structure, in μC/cm²", "methods_and_checks": ["DFT, from structures that the learned potential PET-MAD proposed. Each semilocal functional has its own relaxations, and any other method is a single point on those of r²SCAN+rVV10. A film is a bulk cell, strained from its own composition's stress-free wurtzite phase. The nearest checks against measurements follow, for r²SCAN+rVV10. The polarisation, against the remanent one of AlScN, AlBN, AlYN, AlGdN, GaScN and ZnMgO films: 7% off on 15 values (mark 10%); the changes are 37% off; 6 of 6 go the right way. This met our marks."], "members": [{"member": "Mg", "r²SCAN+rVV10": 122.5, "r²SCAN": 122.6, "PBEsol": 121.6, "LDA": 123.1}, {"member": "Ca", "r²SCAN+rVV10": 118.0, "r²SCAN": 117.9, "PBEsol": 117.2, "LDA": 118.6}, {"member": "Zn", "r²SCAN+rVV10": 126.2, "r²SCAN": 126.1, "PBEsol": 125.5, "LDA": 127.3}], "agreement": {"margin": 0.3, "all methods": {"on_each_member's_sign": {"agree": 3, "disagree": 0}, "on_each_pair's_order": {"agree": 3, "disagree": 0}}, "r²SCAN against r²SCAN+rVV10": {"on_each_member's_sign": {"agree": 3, "disagree": 0}, "on_each_pair's_order": {"agree": 3, "disagree": 0}, "mean_difference": -0.0333, "mean_absolute_difference_as_percent_of_the_mean_size": 0.1, "mean_absolute_difference_in_changes_between_members_as_percent_of_their_mean_size": 2.4}, "PBEsol against r²SCAN+rVV10": {"on_each_member's_sign": {"agree": 3, "disagree": 0}, "on_each_pair's_order": {"agree": 3, "disagree": 0}, "mean_difference": -0.8, "mean_absolute_difference_as_percent_of_the_mean_size": 0.7, "mean_absolute_difference_in_changes_between_members_as_percent_of_their_mean_size": 2.4}, "LDA against r²SCAN+rVV10": {"on_each_member's_sign": {"agree": 3, "disagree": 0}, "on_each_pair's_order": {"agree": 3, "disagree": 0}, "mean_difference": 0.767, "mean_absolute_difference_as_percent_of_the_mean_size": 0.6, "mean_absolute_difference_in_changes_between_members_as_percent_of_their_mean_size": 6.1}}}]}